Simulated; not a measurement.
{"formula": "In3AlAs4", "space_group": "P-43m", "property": "Raman spectrum", "method": {"name": "harmonic modes at Γ, from force constants by displacements in r²SCAN+rVV10, and Born charges and Raman tensors by perturbation theory in r²SCAN, with Placzek's formula for a powder's areas at 532 nm and 300 K, off resonance", "program": "The DFT code, with our own scripts for the modes, their symmetries and their areas", "known_error": "In our tests on 40 insulators, half of 110 measured Raman lines were met within 1.4%, and nine in ten within 7%; the line of largest area was the one that is measured strongest in 8 of 10 crystals (whose spectra we took from memory), and no efficiency was set against a measured one."}, "notes": ["Strongest means of largest area. Widths aren't calculated, and a narrow line may stand taller.", "Only a few kinds of bond are examined in naming a mode's motion, so it may also stretch others."], "caution": "Some of these results are doubtful; see the notes after them.", "structure": {"cell": {"a": 5.972}, "sites": [["In", "3c", 0, 0.5, 0.5], ["Al", "1a", 0, 0, 0], ["As", "4e", 0.2391, 0.2391, 0.2391]], "relaxed_in": "r²SCAN+rVV10", "starting_structure": "an ordered model of a disordered alloy, made by putting other elements into a structure from the Materials Project or the Crystallography Open Database and relaxing it with the learned potential PET-OMat"}, "values": {"lines_allowed_by_symmetry": 6, "strongest_line_cm-1": 215, "strongest_line_percent_of_area": 47, "strongest_line_efficiency_1e-9_per_cm_per_sr": 4300, "total_efficiency_1e-9_per_cm_per_sr": 9100, "lines": [{"frequency_cm-1": 72, "symmetry": "T2", "area_percent_of_strongest": 72, "kinetic_energy_and_motion": "In 47%, As 42%"}, {"frequency_cm-1": 193, "symmetry": "T2", "area_percent_of_strongest": 3, "kinetic_energy_and_motion": "In 67%, As 29%; stretches In–As"}, {"frequency_cm-1": 203, "symmetry": "E", "area_percent_of_strongest": 2, "kinetic_energy_and_motion": "As 100%; stretches In–As"}, {"frequency_cm-1": 206, "symmetry": "A1", "area_percent_of_strongest": 11, "kinetic_energy_and_motion": "As 100%"}, {"frequency_cm-1": 215, "symmetry": "T2", "area_percent_of_strongest": 100, "kinetic_energy_and_motion": "As 66%, In 34%; stretches In–As"}, {"frequency_cm-1": 334, "symmetry": "T2", "area_percent_of_strongest": 26, "kinetic_energy_and_motion": "Al 81%, As 18%; stretches Al–As"}], "optical_modes_by_where_symmetry_allows_them": {"Raman": "A1 + E", "Raman and infrared": "4T2", "neither Raman nor infrared": "2T1"}, "mean_electronic_permittivity": 10.96}, "ground_state": {"method": "r²SCAN+rVV10", "program": "dft", "energy_above_hull_meV_per_atom": 8, "magnetic_order": "none"}, "notes_on_the_results": {"notes": ["The line at 72 cm⁻¹ is 72% as strong as the strongest, so the calculation's error could make them change places.", "With a least direct gap of only 0.75 eV in r²SCAN+rVV10, the Raman strengths are rough, and in our test a gap of 1.2 eV gave ZnO the wrong strongest line. They grow fast as a gap narrows, so any error in the gap shows in them, and a laser of 2.33 eV that is near the real gap, or above it, gives other strengths, by resonance.", "Polar modes are given at their transverse frequencies, with only the Raman area that is scattered within about 15 cm⁻¹ of those. Their longitudinal and oblique waves scatter at other frequencies, up to 344 cm⁻¹, and are left out of the lines, the total and the shares.", "A separate calculation of its harmonic spectrum, by frozen waves, found no imaginary mode at its own wavevectors.", "The remaining notes are on the crystal's structure and ground state.", "At its size, the gap in r²SCAN+rVV10 is typically 20 to 40% too narrow, by our tests, and can be under half the real one."]}, "run_times": {"this_property": ["r²SCAN+rVV10 finite-difference Γ-point phonons with their ground state (8 atoms, 256 k-points): 40 s on 16 vCPUs (AMD EPYC).", "r²SCAN DFPT permittivity and Born charges with their ground state (8 atoms, 256 k-points, further k-points of its own for the field's response): 22 s on 16 vCPUs (AMD EPYC).", "r²SCAN DFPT Raman tensors and χ⁽²⁾ with their ground state (8 atoms, 4×4×4 k-mesh, 9×9×9 k-mesh for the density and further k-points of its own for the field's response): 2.9 min on 16 vCPUs (AMD EPYC).", "Together these used 63 vCPU-minutes."]}}